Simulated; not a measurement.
{"subject": "A step of wet etching: the Si–Ge bond of Si(GeH₃)₃–GeH₃, attacked in water by H₂O₂, as an oxidant, with 3 further water molecules", "context": "The cluster is a free molecule that stands for one site of SiGe, with no lattice to hold it. The etchant is met in peroxide baths. Clusters and etchants are crossed systematically, so this needn't be a workable etch, and one step's rate isn't a film's etch rate.", "cluster_smiles": "[GeH3][Si:1]([GeH3])([GeH3])[GeH3:2]", "etchant_smiles": "[OH:3][OH:4]", "numbered_atoms": "1 is the centre, 2 leaves it, and 3 or an atom like it attacks, and parts from 4. Protons on N, O, S and halogens are free to move, so the names are of the starting forms.", "total_charge": 0, "method": {"search": "A learned potential (OrbMol-v2), with a correction for the solvent that we fitted to DFT, searched at random for the complexes, intermediates and saddles, with protons passing directly or by way of the other molecules. It kept only paths on which the named etchant breaks the named bond, though a water may bind the centre too, and which leave the cluster's other bonds whole. So an attack by another of the molecules, on another bond or on a capping group may be faster. Most of that search ran on a quicker network that we taught to copy the potential, which then refined the lowest. All structures are closed shells, so no path by way of radicals, or of the solid's own electrons and holes, was searched.", "structures_and_vibrations": "B3LYP-D4 in PySCF, in a C-PCM continuum of water with SMD's radii (but at least 2 Å for metals), then converged the lowest candidates, followed each saddle downhill to both its ends by relaxations in short steps, and gave the vibrations, by differences of its forces. Its basis is def2-SVP on H to F, and def2-TZVP on heavier atoms without the main groups' f functions, with diffuse functions on N, chalcogens and halogens. Every structure, vibration and energy here is from DFT or beyond. ", "energies": "Final energies are single points by PySCF, in the def2-TZVPD basis with density fitting, in SMD's continuum of water at 25 °C, with SMD18's radii for Br and I and at least 2 Å for each metal. Elements past Kr have def2's scalar-relativistic core potentials, and there is no other relativity, no spin–orbit coupling and no counterpoise correction. The second continuum is C-PCM, with 1.2 times the van der Waals radii (1.32 Å for H, and at least 2.4 Å for metals) and no surface tensions. The values in a vacuum are on the same structures. There most ions with two or more negative charges don't bind their last electrons, which only the basis holds in. CCSD(T) is a composite estimate of its basis limit in a vacuum, with ωB97M-V's solvation energy added: Hartree–Fock in quadruple zeta, MP2's correlation extrapolated from triple and quadruple zeta (both by PySCF), and Psi4's DLPNO-CCSD(T) less its local MP2 in triple zeta, with its normal cut-offs, but for a tight one on pairs and looser ones on triples. The bases are jun-cc-pV(n+d)Z for H, B to F and Al to Cl, cc-pwCVnZ for the d block, and aug-cc-pwCVnZ less its highest diffuse shell for the heavier p block, with core potentials from Cu on. The d block's outer cores and the heavier p block's d shells are correlated, and other cores are frozen. On 14 small reactions of ours, the local approximation was 0.014 eV (0.6% of their mean size) from canonical CCSD(T) on average, and at most 0.04 eV (3%), and bound every complex a little too weakly.", "charges_and_bond_orders": "Charges, Wiberg's bond orders (both in intrinsic atomic orbitals) and frontier levels are ωB97M-V's in SMD. Atoms are numbered by their lines in that point's own structure, and angles are in degrees.", "free_energies": "A free energy adds to each method's energy the zero-point and thermal terms of a rigid rotor and harmonic oscillator, with Grimme's free-rotor entropy for soft modes, at 1 mol/L. Each state is the lowest arrangement that was found for it, with no symmetry number or entropy of conformers, so values are for one bond. Changes of conformer and of hydrogen bonds, the moves of protons away from an intermediate's centre or within the reactants' and products' complexes, and a metal's uptake of water are all taken to be fast.", "barriers_and_rates": "The barrier is the largest rise in free energy along the path, from the separate reactants, their complex, or any intermediate that is reached before that rise's top. B3LYP-D4, with estimated thermal terms, judges which minima off the path are so reached. But where such a minimum seemed deep enough to raise the barrier, and its way in lay within about 30 kJ/mol of that top, ωB97M-V at 25 °C settles it for all methods. Every method's barrier is along the path that is lowest by ωB97M-V, which needn't be its own lowest. Rates are Eyring's, with no tunnelling or recrossing. The continuum is that of pure water at 25 °C at every temperature, which is a rough stand-in for a hot or concentrated bath, and its own entropy is counted in the energy. Bringing molecules together costs a gas's entropy here, so a barrier from the separate reactants probably grows too fast with temperature, by roughly 15 kJ/mol in 100 K, and these rates give no reliable activation energy."}, "known_errors": "These calculations missed their check against measurements, in every method. On 31 measured rates of molecules in water, ωB97M-V's barriers are 13 kJ/mol (17%) off on average, which is over a hundredfold in rate. It orders 49 of 53 clearly different pairs of molecules' rates rightly, but its differences are about as far off as the measured ones are large. Against 19 etch rates of Si, Ge and their compounds, each taken as one site's barrier, it's 27 kJ/mol (30%) off, and orders only 16 of 21 clear pairs rightly, so it doesn't predict selectivities. Its 22 activation energies are 30 kJ/mol (51%) too low on average. No molecule tested an oxidation, fluoride's attack on Si, or any bond of Si or Ge but Si–O, and nothing tested HfO₂, ZrO₂, a low-k film or any III–V compound but AlN. For bonds of Ge, ωB97M-V rightly makes SiGe slower than Si in TMAH, but with a barrier 40 kJ/mol (46%) too high. That of Ge in H₂O₂ is 57 (83%) too high, which wrongly makes it slower than Si there, though it really etches far faster. In our oxidations by peroxides, ωB97M-V is on average 14 kJ/mol (about 12% of the barrier) above CCSD(T) at 100 highest saddles whose O–O is over 1.7 Å, by up to 49, but on average level with it at 292 shorter ones. So a barrier with a long O–O is probably too high, and its choice between two mechanisms with unlike O–O lengths is unreliable. The products' complex is the lowest oxidised form that was found, which may lie further steps beyond the last saddle. In our own tests, three new searches in place of the one, with an earlier and less thorough way of following them up, moved 102 barriers by 4 kJ/mol (6%) on average, 13 of them by over 10, and by at most 26. Converging and vibrating the structures again in a triple-zeta basis on every atom moved 21 smaller cases' barriers by 1.2 kJ/mol (1.4%) on average, and by at most 4. The forces leave out the grid's response. Adding it, on a finer grid, moved 34 structures' free energies by 0.3 kJ/mol on average (0.4% of a typical barrier), and by at most 3.", "separate_reactants": {"about": "The zero of every level is the cluster alone at 1 mol/L, and the etchant together with its waters at 1 mol/L, each in the continuum.", "cluster": {"centre": "Si2", "centre's_charge": -0.01, "centre's_neighbours": [{"atoms": "Si2–Ge5", "group": "GeH₃, which leaves", "length_ang": 2.39, "bond_order": 0.99, "charge": 0.26}, {"atoms": "Si2–Ge1", "group": "GeH₃", "length_ang": 2.391, "bond_order": 0.99, "charge": 0.26, "angle_from_the_leaving_atom": 110}, {"atoms": "Si2–Ge3", "group": "GeH₃", "length_ang": 2.39, "bond_order": 0.99, "charge": 0.26, "angle_from_the_leaving_atom": 110}, {"atoms": "Si2–Ge4", "group": "GeH₃", "length_ang": 2.39, "bond_order": 0.99, "charge": 0.26, "angle_from_the_leaving_atom": 109}], "highest_filled_eV": -9.429, "lowest_empty_eV": 1.187}, "etchant_with_its_waters": {"molecules": "H₂O₂ + 3 H₂O", "highest_filled_eV": -10.452}}, "mechanism": "oxidation in several steps", "lowest_path_found": [{"point": "the reactants' complex", "molecules": "Ge₄SiH₁₂ + H₂O₂ + 3 H₂O", "free_energy_at_25_C_kJ_per_mol": {"ωB97M-V": 28.8, "PBE0-D3(BJ)": 29.3, "r²SCAN-D4": 29.5, "LC-ωPBE-D3(BJ)": 29.3, "ωB97M-V in C-PCM": 37.2}, "energy_without_thermal_terms_by_ωB97M-V_kJ_per_mol": -23.0, "centre": "Si2", "centre's_charge": -0.02, "centre's_neighbours": [{"atoms": "Si2–Ge5", "group": "GeH₃, which leaves", "length_ang": 2.391, "bond_order": 0.99, "charge": 0.26}, {"atoms": "Si2–Ge1", "group": "GeH₃", "length_ang": 2.392, "bond_order": 0.99, "charge": 0.25, "angle_from_the_leaving_atom": 109}, {"atoms": "Si2–Ge3", "group": "GeH₃", "length_ang": 2.392, "bond_order": 0.99, "charge": 0.25, "angle_from_the_leaving_atom": 109}, {"atoms": "Si2–Ge4", "group": "GeH₃", "length_ang": 2.391, "bond_order": 0.99, "charge": 0.26, "angle_from_the_leaving_atom": 109}]}, {"point": "saddle 1", "what": "Between the two ends of its descents, Si2–O7 forms, H26 moves from O10 to O8 and H30 moves from O7 to O10.", "unstable_mode_per_cm": "425i", "that_mode_mostly_changes": ["O10–H26", "O8–H26"], "free_energy_at_25_C_kJ_per_mol": {"ωB97M-V": 110.8, "PBE0-D3(BJ)": 106.6, "r²SCAN-D4": 92.6, "LC-ωPBE-D3(BJ)": 117.6, "ωB97M-V in C-PCM": 115.1}, "energy_without_thermal_terms_by_ωB97M-V_kJ_per_mol": 61.8, "centre": "Si2", "centre's_charge": 0.27, "centre's_neighbours": [{"atoms": "Si2–Ge5", "group": "GeH₃, which leaves", "length_ang": 2.396, "bond_order": 0.95, "charge": 0.21}, {"atoms": "Si2–Ge1", "group": "GeH₃", "length_ang": 2.397, "bond_order": 0.95, "charge": 0.22, "angle_from_the_leaving_atom": 121}, {"atoms": "Si2–Ge3", "group": "GeH₃", "length_ang": 2.532, "bond_order": 0.76, "charge": 0.02, "angle_from_the_leaving_atom": 92}, {"atoms": "Si2–Ge4", "group": "GeH₃", "length_ang": 2.405, "bond_order": 0.94, "charge": 0.21, "angle_from_the_leaving_atom": 119}, {"atoms": "Si2–O7", "group": "O(O)", "length_ang": 2.029, "bond_order": 0.28, "charge": -0.51, "hydrogen_bonds_accepted": 2, "angle_from_the_leaving_atom": 90}], "other_changing_bonds": [{"atoms": "O7–H30", "length_ang": 1.569, "bond_order": 0.17}, {"atoms": "O8–H26", "length_ang": 1.159, "bond_order": 0.47}, {"atoms": "O10–H26", "length_ang": 1.269, "bond_order": 0.37}, {"atoms": "O10–H30", "length_ang": 1.022, "bond_order": 0.67}]}, {"point": "intermediate 1", "what": "an adduct", "molecules": "Ge₄SiH₁₃O₂⁻ + H₃O⁺ + 2 H₂O", "free_energy_at_25_C_kJ_per_mol": {"ωB97M-V": 110.2, "PBE0-D3(BJ)": 107.0, "r²SCAN-D4": 93.2, "LC-ωPBE-D3(BJ)": 118.5, "ωB97M-V in C-PCM": 113.5}, "energy_without_thermal_terms_by_ωB97M-V_kJ_per_mol": 59.8, "centre": "Si2", "centre's_charge": 0.29, "centre's_neighbours": [{"atoms": "Si2–Ge5", "group": "GeH₃, which leaves", "length_ang": 2.544, "bond_order": 0.75, "charge": 0.01}, {"atoms": "Si2–Ge1", "group": "GeH₃", "length_ang": 2.397, "bond_order": 0.95, "charge": 0.21, "angle_from_the_leaving_atom": 91}, {"atoms": "Si2–Ge3", "group": "GeH₃", "length_ang": 2.398, "bond_order": 0.95, "charge": 0.22, "angle_from_the_leaving_atom": 91}, {"atoms": "Si2–Ge4", "group": "GeH₃", "length_ang": 2.406, "bond_order": 0.93, "charge": 0.2, "angle_from_the_leaving_atom": 91}, {"atoms": "Si2–O7", "group": "O(O)", "length_ang": 1.991, "bond_order": 0.31, "charge": -0.51, "hydrogen_bonds_accepted": 2, "angle_from_the_leaving_atom": 176}]}, {"point": "saddle 2", "what": "Between the two ends of its descents, Ge5–O6 forms, Si2–Ge5 breaks and O6–O7 breaks.", "unstable_mode_per_cm": "398i", "that_mode_mostly_changes": ["O6–O7", "Ge5–O6", "Si2–O6"], "free_energy_at_25_C_kJ_per_mol": {"ωB97M-V": 135.3, "PBE0-D3(BJ)": 128.7, "r²SCAN-D4": 101.3, "LC-ωPBE-D3(BJ)": 156.5, "ωB97M-V in C-PCM": 139.1}, "energy_without_thermal_terms_by_ωB97M-V_kJ_per_mol": 84.4, "centre": "Si2", "centre's_charge": 0.35, "centre's_neighbours": [{"atoms": "Si2–Ge5", "group": "GeH₃, which leaves", "length_ang": 2.464, "bond_order": 0.81, "charge": 0.21}, {"atoms": "Si2–Ge1", "group": "GeH₃", "length_ang": 2.527, "bond_order": 0.76, "charge": 0.04, "angle_from_the_leaving_atom": 89}, {"atoms": "Si2–Ge3", "group": "GeH₃", "length_ang": 2.402, "bond_order": 0.94, "charge": 0.19, "angle_from_the_leaving_atom": 124}, {"atoms": "Si2–Ge4", "group": "GeH₃", "length_ang": 2.399, "bond_order": 0.95, "charge": 0.21, "angle_from_the_leaving_atom": 119}, {"atoms": "Si2–O6", "group": "O(O)", "length_ang": 1.868, "bond_order": 0.4, "charge": -0.53, "hydrogen_bonds_accepted": 1, "angle_from_the_leaving_atom": 75}], "other_changing_bonds": [{"atoms": "Ge5–O6", "length_ang": 2.688, "bond_order": 0.12}, {"atoms": "O6–O7", "length_ang": 1.581, "bond_order": 0.83}], "other_imaginary_modes_counted_as_real_per_cm": ["74i"]}, {"point": "the products' complex", "molecules": "Ge₄SiH₁₂O + 4 H₂O", "free_energy_at_25_C_kJ_per_mol": {"ωB97M-V": -381.0, "PBE0-D3(BJ)": -361.9, "r²SCAN-D4": -372.0, "LC-ωPBE-D3(BJ)": -375.2, "ωB97M-V in C-PCM": -361.6}, "energy_without_thermal_terms_by_ωB97M-V_kJ_per_mol": -439.9, "centre": "Si2", "centre's_charge": 0.61, "centre's_neighbours": [{"atoms": "Si2–Ge5", "group": "GeH₃(O), which leaves", "length_ang": 3.189, "bond_order": 0, "charge": 0.81}, {"atoms": "Si2–Ge1", "group": "GeH₃", "length_ang": 2.403, "bond_order": 0.94, "charge": 0.19}, {"atoms": "Si2–Ge3", "group": "GeH₃", "length_ang": 2.401, "bond_order": 0.94, "charge": 0.2}, {"atoms": "Si2–Ge4", "group": "GeH₃", "length_ang": 2.393, "bond_order": 0.96, "charge": 0.22}, {"atoms": "Si2–O6", "group": "O(Ge)", "length_ang": 1.663, "bond_order": 0.75, "charge": -0.94, "hydrogen_bonds_accepted": 1}]}], "barrier": {"at_25_C_kJ_per_mol": {"ωB97M-V": 135.3, "PBE0-D3(BJ)": 128.7, "r²SCAN-D4": 101.3, "LC-ωPBE-D3(BJ)": 156.5, "ωB97M-V in C-PCM": 139.1}, "range_over_the_methods_kJ_per_mol": 55.2, "that_range_as_percent_of_ωB97M-V's_barrier": 41, "by_ωB97M-V_it_runs": "from the separate reactants to saddle 2", "its_parts_by_ωB97M-V_kJ_per_mol": {"energy_in_a_vacuum": 59.5, "the_continuum": 24.9, "zero_point_energy": -4.3, "thermal_enthalpy": 0.4, "minus_T_times_entropy": 54.7}, "the_same_rise_by_the_structures'_B3LYP-D4_kJ_per_mol": 136.9}, "rates": [{"celsius": 25, "barrier_by_ωB97M-V_kJ_per_mol": 135.3, "log10_of_the_rate_per_second_with_1_mol_per_L_of_etchant": {"ωB97M-V": -10.9, "PBE0-D3(BJ)": -9.8, "r²SCAN-D4": -5.0, "LC-ωPBE-D3(BJ)": -14.6, "ωB97M-V in C-PCM": -11.6}, "log10_of_the_dilute_rate_constant_from_the_separate_reactants_by_ωB97M-V_L_per_mol_s": -10.9}, {"celsius": 80, "barrier_by_ωB97M-V_kJ_per_mol": 145.7, "log10_of_the_rate_per_second_with_1_mol_per_L_of_etchant": {"ωB97M-V": -8.7, "PBE0-D3(BJ)": -7.7, "r²SCAN-D4": -3.7, "LC-ωPBE-D3(BJ)": -11.8, "ωB97M-V in C-PCM": -9.3}}], "net_reaction": {"about": "That bond's reaction with the neutral reagent, between separate molecules in the continuum with no explicit water, each at 1 mol/L but for water, which is pure. The path's own products may differ from these, as by taking up water. Against eight measured equilibria, ωB97M-V's net reactions are 28 kJ/mol (109%) too favourable for the four in which HF replaces a borate's OH, and 6 (47%) off on average for the rest.", "smiles": "OO + [GeH3][Si]([GeH3])([GeH3])[GeH3] >> O + [GeH3][O][Si]([GeH3])([GeH3])[GeH3]", "free_energy_at_25_C_kJ_per_mol": {"ωB97M-V": -399.2, "PBE0-D3(BJ)": -377.5, "r²SCAN-D4": -389.2, "LC-ωPBE-D3(BJ)": -392.1, "CCSD(T)": -405.2, "ωB97M-V in C-PCM": -396.7}, "energy_without_thermal_terms_by_ωB97M-V_kJ_per_mol": -411.0}, "starts_in_the_search": 8061, "series": ["Si–GeH₃, with H or GeH₃ on the centre, in which what changes is the number of GeH₃ groups on the centre", "Si–GeH₃, with OH or GeH₃ on the centre, in which what changes is the number of GeH₃ groups on the centre", "Si–GeH₃, with F or GeH₃ on the centre, in which what changes is the number of GeH₃ groups on the centre", "Si–GeH₃, with GeH₃ or OSiH₃ on the centre, in which what changes is the number of OSiH₃ groups on the centre", "Si(GeH₃)₃–GeH₃ with each etchant"], "structures_ang": {"the separate cluster": ["Ge 1.841 -1.456 0.457", "Si -0.002 -0.003 0.002", "Ge -2.052 -1.191 0.312", "Ge 0.139 0.776 -2.253", "Ge 0.071 1.870 1.486", "H 1.792 -1.970 1.913", "H 1.818 -2.680 -0.484", "H 3.182 -0.719 0.255", "H -2.167 -1.719 1.758", "H -2.137 -2.396 -0.649", "H -3.263 -0.273 0.038", "H 0.094 -0.407 -3.244", "H -1.035 1.722 -2.582", "H 1.457 1.546 -2.484", "H 1.375 2.672 1.290", "H -1.120 2.818 1.228", "H 0.008 1.409 2.958"], "the reactants' complex": ["Ge 1.154 2.253 -1.073", "Si -0.779 0.965 -1.642", "Ge -1.857 0.017 0.272", "Ge -0.099 -0.820 -3.082", "Ge -2.331 2.368 -2.799", "O 0.933 0.977 2.387", "O 2.269 0.434 2.354", "O 1.953 -1.616 0.551", "O -0.279 -0.859 3.928", "O 0.587 -3.035 2.518", "H 2.308 1.356 -0.583", "H 0.838 3.290 0.024", "H 1.646 3.017 -2.323", "H -2.065 1.065 1.384", "H -3.245 -0.522 -0.141", "H -1.046 -1.159 0.846", "H -1.307 -1.672 -3.528", "H 0.605 -0.284 -4.346", "H 0.892 -1.754 -2.350", "H -1.684 2.978 -4.061", "H -3.575 1.566 -3.236", "H -2.803 3.529 -1.896", "H 1.435 -1.424 -0.248", "H 2.203 -0.260 1.652", "H 2.776 -2.014 0.225", "H 1.047 -2.603 1.762", "H 0.106 -0.915 4.816", "H 0.459 0.344 2.998", "H -0.144 -3.531 2.118", "H 0.004 -1.692 3.471"], "intermediate 1": ["Ge -0.533 -2.393 1.485", "Si 0.213 -0.139 1.158", "Ge 2.534 0.422 1.377", "Ge -1.380 1.524 0.460", "Ge -0.219 0.418 3.602", "O 1.502 -1.448 -1.092", "O 0.459 -0.479 -0.789", "O -0.830 0.782 -3.969", "O -1.497 -1.107 -2.471", "O 1.028 1.491 -2.468", "H -0.337 -3.320 0.253", "H 0.182 -3.074 2.675", "H -2.046 -2.410 1.810", "H 2.695 1.694 2.247", "H 3.322 -0.694 2.106", "H 3.266 0.697 0.041", "H -0.875 2.927 0.873", "H -1.728 1.597 -1.045", "H -2.710 1.297 1.219", "H 0.804 -0.214 4.604", "H -1.598 -0.036 4.186", "H -0.168 1.937 3.972", "H 1.032 -2.299 -1.018", "H -0.819 -0.921 -1.754", "H -1.513 1.475 -4.011", "H -0.016 1.156 -3.394", "H -2.363 -0.980 -2.053", "H -1.209 -0.017 -3.386", "H 0.897 0.780 -1.771", "H 1.907 1.336 -2.847"], "the products' complex": ["Ge 2.276 -1.175 -0.359", "Si 1.027 0.827 -0.814", "Ge 2.538 2.691 -0.727", "Ge 0.051 0.701 -2.995", "Ge -0.197 1.443 2.066", "O -0.207 1.013 0.286", "O -1.367 -2.493 -0.896", "O -2.669 -0.124 -0.353", "O -0.698 -2.499 1.773", "O -3.033 -1.102 2.248", "H 2.334 -1.441 1.162", "H 3.727 -1.038 -0.872", "H 1.659 -2.420 -1.031", "H 3.369 2.707 0.575", "H 3.525 2.606 -1.912", "H 1.787 4.037 -0.825", "H 1.171 0.703 -4.058", "H -0.777 -0.588 -3.179", "H -0.872 1.909 -3.267", "H 0.721 2.667 2.200", "H -1.665 1.745 2.379", "H 0.343 0.218 2.815", "H -1.835 0.371 -0.190", "H -0.618 -2.293 -1.479", "H -2.934 -0.415 0.549", "H -1.865 -1.640 -0.823", "H 0.067 -1.916 1.898", "H -0.831 -2.537 0.793", "H -2.854 -0.365 2.852", "H -2.175 -1.591 2.185"]}, "run_times": ["search by a learned potential (OrbMol-v2) plus a model of solvation (30 atoms): 867 s on 32 vCPUs (AMD EPYC).", "convergence of saddles, with the descents to their ends, by B3LYP-D4 in C-PCM water, in PySCF, 4 runs (30 atoms): 682 to 2,288 s each on 16 vCPUs (AMD EPYC).", "relaxation of the lowest candidates by B3LYP-D4 in C-PCM water, in PySCF, 4 runs (30 atoms): 177 to 919 s each on 16 vCPUs (AMD EPYC).", "vibrations by B3LYP-D4 in C-PCM water, in PySCF, 5 runs (30 atoms): 985 to 1,337 s each on 32 vCPUs (AMD EPYC, Intel Xeon).", "def2-TZVPD single points in PySCF, in four functionals in SMD water, and in ωB97M-V also in C-PCM and a vacuum, 7 runs (30 atoms): 670 to 1,110 s each on 8 vCPUs (AMD EPYC, Intel Xeon).", "search by a learned potential (OrbMol-v2) plus a model of solvation, 4 runs (13 to 18 atoms): 27 to 167 s each on 16 vCPUs (AMD EPYC, Intel Xeon).", "relaxation of the lowest candidates by B3LYP-D4 in C-PCM water, in PySCF, 2 runs (17 to 18 atoms): 55 to 540 s each on 8 vCPUs (AMD EPYC, Intel Xeon).", "vibrations by B3LYP-D4 in C-PCM water, in PySCF, 2 runs (17 to 18 atoms): 313 to 345 s each on 16 vCPUs (AMD EPYC, Intel Xeon).", "relaxation of the lowest candidates by B3LYP-D4 in C-PCM water, in PySCF, 3 runs (3 to 13 atoms): 17 to 130 s each on 4 vCPUs (AMD EPYC).", "vibrations by B3LYP-D4 in C-PCM water, in PySCF, 3 runs (3 to 13 atoms): 7 to 184 s each on 4 vCPUs (AMD EPYC, Intel Xeon).", "search by a learned potential (OrbMol-v2) plus a model of solvation, 2 runs (3 to 4 atoms): 10 to 60 s each on 4 vCPUs (AMD EPYC).", "def2-TZVPD single points in PySCF, in four functionals in SMD water, and in ωB97M-V also in C-PCM and a vacuum, 5 runs (3 to 18 atoms): 18 to 467 s each on 4 vCPUs (AMD EPYC, Intel Xeon)."]}